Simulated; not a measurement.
{"formula": "AgAt", "space_group": "F-43m", "property": "band gap under pressure", "method": {"name": "r²SCAN+rVV10, from cells of slightly less and more volume with the shape and atoms relaxed, at 0 K", "program": "dft", "known_error": "In our tests of r²SCAN on nine mostly stiff crystals without moments, the gap's dE/d ln V was on average 1.0 eV from the measured one and its dE/dP 7 meV per GPa, though a soft crystal's error per GPa can be many times that."}, "notes": ["The remaining notes are on the crystal's structure and ground state.", "Nearly all the compounds of At from which the hull is built are copies of like elements' compounds, so a missing competing phase is likelier than usual.", "Spin–orbit coupling, left out unless a result names it, is strong in At. In our r²SCAN tests it raised four astatides' formation energies by 0.2 eV per At atom, lowered KAtF₄'s by as much, and narrowed the astatides' gaps by up to 0.9 eV.", "The ground state's two gaps alone don't show whether spin–orbit coupling has inverted the bands.", "With spin–orbit coupling a gap in r²SCAN+rVV10 is usually too narrow, unless the bands are inverted, so it needn't be nearer the real one than the gap without."], "caution": "Some of these results are doubtful; see the notes after them.", "structure": {"cell": {"a": 6.697}, "sites": [["Ag", "4a", 0, 0, 0], ["At", "4c", 0.25, 0.25, 0.25]], "relaxed_in": "r²SCAN+rVV10", "starting_structure": "a guess, made by putting other elements into another crystal's structure, with its cell estimated from like compounds, by learned potentials and a fit to DFT's volumes"}, "values": {"gap_slope_with_pressure_meV_per_GPa": -34.0, "gap_slope_with_log_volume_eV": 1.03, "least_direct_gap_slope_with_log_volume_eV": 1.03, "hydrostatic_bulk_modulus_GPa": 30.2}, "ground_state": {"method": "r²SCAN+rVV10", "program": "dft", "energy_above_hull_meV_per_atom": 60, "band_gap_eV": 0.82, "band_gap_with_spin_orbit_eV": 0.11, "magnetic_order": "none"}, "notes_on_the_results": {"notes": ["With 2% less and more volume (steps of 0.02 in ln V), and the shape and atoms relaxed, the pressure changes by +0.64 and −0.57 GPa, which is a bulk modulus of 30.2 GPa.", "The r²SCAN+rVV10 gap changes by −20 meV when squeezed and by +21 meV when stretched, so dE/d ln V is 1.03 eV and dE/dP is −34.0 meV per GPa.", "The gap stays direct, so the least direct gap has nearly the same slope.", "Spin–orbit coupling more than halves the gap in r²SCAN+rVV10, so these values, which leave it out, may be far off.", "The remaining notes are on the crystal's structure and ground state.", "The crystal lies 60 meV per atom above another structure of this formula, one built by analogy with a form of AgI, in space group P6_3mc.", "At its size, the gap in r²SCAN+rVV10 is typically 20 to 40% too narrow, by our tests, and can be under half the real one."]}, "run_times": {"this_property": ["r²SCAN+rVV10 relaxation in a fixed cell, 3 runs (2 atoms, 8×8×8 k-mesh, 1 step): 12 s each on 4 vCPUs (Intel Xeon), summing to 36 s.", "r²SCAN+rVV10 single point with band energies, 3 runs (2 atoms, 7×7×7 k-mesh, bands at 20 k-points): 7 to 10 s each on 4 vCPUs (Intel Xeon), summing to 24 s.", "Together these used 4.0 vCPU-minutes."]}}